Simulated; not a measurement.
{"formula": "Sr3LaMn4O12", "space_group": "P-42m", "property": "Bader charges", "method": {"name": "r²SCAN+U (U = 1.7 eV on Mn), with Bader's analysis of the density", "program": "our DFT code", "known_error": "In our tests on over 100 crystals, our DFT code's and VASP's mean charges of an element differed by 0.01 e in the median, and by about 0.3 e at most, in perchlorates, where our DFT code's match a calculation with all the electrons."}, "notes": ["A Bader charge is not an oxidation state: in a salt it's usually smaller, and in an alloy it also counts how the atoms share the space.", "Our own script averages the atoms' charges, and gives any maximum of the density on a bond between two like atoms of a non-metal or metalloid to those atoms.", "Electrons between the atoms, as in an electride, count as an atom's unless the density has a maximum there.", "The remaining notes are on the crystal's structure and ground state.", "r²SCAN+U can choose the wrong magnetic order, or give one to a crystal that really has none."], "caution": "The crystal's structure or ground state is in some doubt; see the notes after the results.", "values": {"mean_charges_e": {"Sr": 1.62, "La": 2.17, "Mn": 1.96, "O": -1.24}, "mean_basin_volumes_Å3": {"Sr": 14.9, "La": 16.8, "Mn": 6.7, "O": 11.5}}, "structure": {"cell": {"a": 5.404, "c": 7.729}, "sites": [["Sr", "1a", 0, 0, 0], ["Sr", "1b", 0.5, 0.5, 0.5], ["Sr", "1c", 0, 0, 0.5], ["La", "1d", 0.5, 0.5, 0], ["Mn", "4m", 0, 0.5, 0.2518], ["O", "2e", 0.5, 0, 0], ["O", "2f", 0.5, 0, 0.5], ["O", "4n", 0.2306, 0.2306, 0.2464], ["O", "4n", 0.2757, 0.2757, 0.7563]], "relaxed_in": "r²SCAN+U (U = 1.7 eV on Mn)", "starting_structure": "a calculated one from the Alexandria database"}, "ground_state": {"method": "r²SCAN+U", "program": "our DFT code", "energy_above_hull_meV_per_atom": 10, "magnetic_order": "ferromagnetic", "kind_of_order_is_decided_in_this_method": false}, "notes_on_the_results": {"notes": ["The remaining notes are on the crystal's structure and ground state.", "The magnetic order is undecided, since the lowest states are too close to rank with confidence.", "The crystal comes out as a metal with its U, which suits insulators: a U favours moments, and an order of charges or orbitals that would open a gap can be missed."]}, "run_times": {"this_property": ["Our DFT code, r²SCAN+U single point with Bader charges (20 atoms, 392 k-points, spin-polarised): 58 s on 16 vCPUs (AMD EPYC)."]}}